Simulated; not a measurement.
{"formula": "CaSc2I6", "space_group": "P-1", "property": "relaxed structure and formation energy", "method": {"name": "r²SCAN+rVV10", "program": "our DFT code", "known_error": "On layered crystals in our tests, it missed measured formation enthalpies by 0.08 eV per atom and volumes by 1.9% on average. Its competing phases and elements may have used any of our builds. Put on one zero, their energies agreed within 0.13 meV per atom in nine of ten, but about one magnetic run in fifty ended in another state."}, "notes": ["The values with spin–orbit coupling rest on a further run, with no atom moved and the spins started along c. All the others leave it out. In our tests on six compounds, our DFT code and VASP differed by 0.01 eV per atom on average in the coupling's effect on the formation energy.", "The hull is built from a list of measured and predicted phases of these elements, in the same method. Most of those were relaxed by a learned potential and then loosely by DFT, which in a few left the potential's cell as it was.", "In our tests the cohesive energies of 22 transition metals missed by 0.4 eV per atom on average, and a compound carries its elements' errors in proportion.", "A label such as Sc1 counts that element's sites, in the structure's order.", "The formation energy is relative to fcc Ca, hcp Sc (ferromagnetic in r²SCAN+rVV10, unlike the real metal; the moments lower that metal by about 40 meV per Sc atom) and solid I₂.", "Our list of phases has no other structure of this formula, so none was compared.", "Its gap is called direct or indirect in the zone of the magnetic cell, which is twice as large as the crystal's primitive cell and folds its bands.", "Without a U, the gap in r²SCAN+rVV10 of a compound with moments on an open d shell can be several times too narrow.", "r²SCAN+rVV10 can choose the wrong magnetic order, or give one to a crystal that really has none."], "caution": "Some of these results are doubtful; see the notes after them.", "values": {"formation_energy_eV_per_atom": -1.477, "energy_above_hull_meV_per_atom": 12, "cohesive_energy_eV_per_atom": 3.63, "band_gap_eV": 0.55, "gap_is_direct": false, "least_direct_gap_eV": 0.58, "density_g_per_cm3": 4.6, "volume_Å3_per_atom": 35.76, "magnetic_order": "antiferromagnetic", "kind_of_order_is_decided_in_this_method": true, "net_moment_μB_per_formula_unit": 0.0, "formation_energy_with_spin_orbit_eV_per_atom": -1.458, "band_gap_with_spin_orbit_eV": 0.55, "dimensions_of_bonding": 2, "is_polar": false, "nearest_neighbours_Å": {"Sc–I": 2.89, "Ca–I": 3.06}, "neighbours": {"Ca": "6 I at 3.06 to 3.14 Å [CaI₆ octahedron, angles 85 to 96°]", "Sc1": "6 I at 2.90 to 3.09 Å and 1 Sc at 3.41 Å [ScI₆ octahedron, angles 81 to 108°]", "Sc2": "6 I at 2.89 to 3.17 Å and 2 Sc at 3.41 and 3.50 Å [ScI₆ octahedron, angles 81 to 108°]", "I1 and I2": "2 Sc at 2.94 to 3.09 Å and 1 Ca at 3.08 to 3.14 Å", "I3 and I4": "1 Sc at 3.06 to 3.17 Å and 2 Ca at 3.06 to 3.08 Å", "I5": "3 Sc (1 at 2.89, 1 at 2.92 and 1 at 2.95 Å)", "I6": "3 Sc (1 at 2.90, 1 at 2.95 and 1 at 3.03 Å)"}, "lowest_mixture_of_other_formulas": [{"formula": "Sc12I25", "space_group": "P-1", "share_of_atoms": 0.658, "formation_energy_eV_per_atom": -1.326, "structure_is_from": "the Materials Project"}, {"formula": "CaI2", "space_group": "P-3m1", "share_of_atoms": 0.333, "formation_energy_eV_per_atom": -1.849, "structure_is_from": "the Materials Project"}, {"formula": "Sc", "share_of_atoms": 0.009}], "energy_above_that_mixture_meV_per_atom": 12}, "structure": {"cell": {"a": 8.209, "b": 8.37, "c": 10.881, "alpha": 111.14, "beta": 99.86, "gamma": 105.04}, "sites": [["Ca", "2i", 0.0028, 0.2553, 0.0054], ["Sc", "2i", 0.3637, 0.2392, 0.3568], ["Sc", "2i", 0.3754, 0.7794, 0.3721], ["I", "2i", 0.0745, 0.9152, 0.3161], ["I", "2i", 0.0905, 0.4254, 0.322], ["I", "2i", 0.2945, 0.0937, 0.0447], ["I", "2i", 0.2959, 0.5987, 0.0471], ["I", "2i", 0.3643, 0.9266, 0.6542], ["I", "2i", 0.3807, 0.4265, 0.6434]], "relaxed_in": "r²SCAN+rVV10", "before_relaxation": {"source": "a calculated one from the Alexandria database", "space_group": "C2/m", "cell": {"a": 16.615, "b": 4.224, "c": 11.343, "beta": 113.85}, "sites": [["Ca", "2a", 0, 0, 0], ["Sc", "4i", 0.3158, 0, 0.6376], ["I", "4i", 0.0418, 0, 0.2966], ["I", "4i", 0.314, 0, 0.3796], ["I", "4i", 0.351, 0, 0.929]]}}, "notes_on_the_results": {"notes": ["DFT reaches this structure both by itself and after a learned potential has taken the relaxation's first steps. No distortion of lower symmetry was looked for, except any that an order of spins or orbitals brings, so the crystal may be unstable against one.", "The crystal's relaxation began in space group C2/m with 9 atoms in the primitive cell, and didn't keep that symmetry.", "Through its 6 I, Ca shares edges with 2 Ca and 4 Sc. Through its 6 I, each Sc shares edges with 2 Ca and 4 Sc.", "The strongest bonds, judged by their lengths, form layers, and the shortest contact between those is I–I at 4.16 Å.", "The pattern of the opposed spins is in doubt, since the order that was lowest in rougher runs seems to lack a change of structure by which the ground state gained.", "Against the structure on which the magnetic orders were first compared, the lowest one's relaxation strains the crystal by up to 1.8% and shifts atoms by up to 0.28 Å."]}, "run_times": {"relaxation_and_ground_state": ["The learned potential PET-MAD, first guess at the structure, which DFT may not use (9 atoms): 12 s on 4 vCPUs (AMD EPYC).", "Our DFT code, r²SCAN+rVV10 single point, 3 runs (9 atoms): from 27 s (108 k-points, light settings) to 35 s (36 k-points, spin-polarised) on 4 vCPUs (Intel Xeon), summing to 93 s.", "Our DFT code, r²SCAN+rVV10 single point, 23 runs (spin-polarised, light settings): from 6 s (9 atoms, 120 k-points) to 66 s (36 atoms, 32 k-points) on 16 vCPUs, summing to 8.5 min.", "Our DFT code, r²SCAN+rVV10 relaxation, 9 runs (spin-polarised): from 8 s (9 atoms, 54 k-points, 5 steps) to 12 min (36 atoms, 96 k-points, 6 steps) on 16 vCPUs, summing to 22 min.", "Our DFT code, r²SCAN+rVV10 single point, 2 runs (spin-polarised, light settings): 89 s (9 atoms, 96 k-points) and 5.2 min (36 atoms, 36 k-points) on 16 vCPUs.", "Our DFT code, r²SCAN+rVV10 single point with band energies, 3 runs (36 atoms, spin-polarised): from 26 s (12 k-points, bands at 13 k-points) to 8.2 min (96 k-points, bands at 80 k-points) on 16 vCPUs, summing to 12 min.", "Our DFT code, r²SCAN+rVV10+SOC single point with band energies (36 atoms, 12 k-points, bands at 13 k-points): 6.0 min on 16 vCPUs (Intel Xeon).", "Together these used 15 vCPU-hours."]}}